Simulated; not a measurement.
{"formula": "GeS", "space_group": "P2_1/m", "property": "point defect", "of": {"defect": "O on S's site"}, "method": {"name": "r²SCAN+rVV10 supercell at one k-point, searched from several starting structures in PBEsol, corrected for its size, and set against HSE06's band edges", "program": "VASP 6.6.1, with our DFT code for the band edges and the permittivity, and pydefect 0.10.1 for the correction"}, "notes": ["Charges from +2 to −2 were calculated, in a supercell of 48 atoms whose images lie 10.6 Å apart. There, at one mean-value k-point, away from Γ, VASP relaxed 18 defect structures with PBEsol, and then, with r²SCAN+rVV10, the best at each charge that the defect held. A relaxation stops, often at its first step in the second functional, once it is predicted to gain under 4 meV more in the first or 8 meV in the second, and that gain is counted. One that runs out of steps may have up to 50 meV left. The size correction (after Kumagai and Oba) uses a static permittivity of 10 to 40 by axis.", "O₂ is taken as no richer than at 1000 K and 1 bar, and all else is at 0 K."], "caution": "Some of these results are doubtful; see the notes after them.", "values": {"host_band_gap_eV": 0.47, "stable_charges": [0], "transition_levels": [], "formation_energy_with_fermi_level_at_valence_band_top_eV": {"0": 0.82, "-1": 2.16, "-2": 2.29}, "formation_energy_with_fermi_level_in_mid_gap_eV": 0.82, "growth_for_these_energies": {"favours_the_defect": "most", "chemical_potentials_from_elements_at_0_K_eV": {"O": -2.85, "S": -0.6}, "in_equilibrium_with": ["the phases into which the crystal would decompose, in its place", "solid GeS₂ from the Materials Project", "solid GeO₂ from the Materials Project"]}}, "structure": {"cell": {"a": 4.495, "b": 3.636, "c": 5.639, "beta": 110.66}, "sites": [["Ge", "2e", 0.2421, 0.25, 0.389], ["S", "2e", 0.1326, 0.25, 0.7771]], "relaxed_in": "r²SCAN+rVV10", "starting_structure": "a calculated one from the Alexandria database"}, "ground_state": {"method": "r²SCAN+rVV10", "program": "our DFT code", "energy_above_hull_meV_per_atom": 50, "magnetic_order": "none"}, "notes_on_the_results": {"notes": ["The perfect crystal gains by a distortion that a defect or a carrier set off in another calculation, so it is probably unstable at 0 K, and these numbers are for the undistorted form.", "Aligned by the mean electrostatic potential, HSE06's valence-band top lies 0.11 eV below r²SCAN+rVV10's, and its conduction-band bottom 0.18 eV above r²SCAN+rVV10's, whose gap is 0.18 eV with the supercell's settings. Unless it is said below, a deep level stays put while those edges move, so its depth changes by that edge's shift.", "The defect is neutral at every Fermi level, with no level in the gap. No negative state was found to be stable in the gap (though the crossing (0/−2) lies only 0.27 eV inside the conduction band).", "At a charge of 0, it has 3 Ge at 1.95 to 2.01 Å, where S had 3 Ge at 2.42 Å, and lies 0.6 Å off the site.", "At a charge of −2 it or the atoms near it can rearrange, but the best such structure that was found misses being stable by 0.54 eV where it comes nearest: it has 3 Ge at 1.92 to 2.07 Å, where S had 3 Ge at 2.42 Å (of which 1 Ge is now 3.08 Å away), and lies 1.0 Å off the site, and one Ge atom has moved 1.0 Å towards the defect's site.", "These energies put the crystal 50 meV per atom above its competing phases of other formulas, so it is taken as level with them, which narrows the chemical potentials' range or fixes them.", "With the Fermi level at the valence-band top, the formation energy is 3.75 eV at a charge of +2 and 3.90 eV at +1. By these runs those charges are never stable, and in a larger cell the defect may not keep them.", "At a charge of −1, where it isn't stable, the last carriers may be the band's own, which only so small a cell holds near the defect. An electron that might trap itself beside it wasn't sought. Only the nearest neighbours are listed, so longer bonds may be left out.", "The remaining notes are on the crystal's structure and ground state.", "Another structure of this formula, a measured one (COD 2107064) in space group Pnma, whose strongest bonds, judged by their lengths, form layers, lies 30 meV per atom below the crystal.", "In r²SCAN+rVV10, a gap as narrow as this crystal's is often half the real one, or less."], "on_the_method": {"known_error": "This sort of defect wasn't checked systematically, but donors' levels deeper than 0.1 eV were 0.4 eV from measured ones on average, and anion vacancies' 0.6 eV; formation energies were 0.5 eV off for Schottky and Frenkel pairs, nearly all in halides, and a like calculation of neutral oxygen vacancies was 0.8 eV off."}}, "run_times": {"this_property": ["Our DFT code, r²SCAN single point, 2 runs (4 atoms): 4 s (96 k-points) and 8 s (420 k-points) on 4 vCPUs (AMD EPYC).", "Our DFT code, r²SCAN single point with band energies, 4 runs (4 atoms, 270 k-points): from 5 s (bands at 20 k-points) to 10 s (bands at 390 k-points) on 4 vCPUs (AMD EPYC), summing to 29 s.", "Our DFT code, HSE06 single point with band energies, 3 runs (4 atoms, 180 k-points): from 54 s (bands at 5 k-points) to 69 s (bands at 10 k-points) on 16 vCPUs (AMD EPYC), summing to 3.0 min.", "Our DFT code, r²SCAN single point with band energies (4 atoms, 200 k-points, bands at 4 k-points): 6 s on 4 vCPUs (AMD EPYC).", "Our DFT code, r²SCAN DFPT Γ-point phonons, permittivity and Born charges with their ground state (4 atoms, 420 k-points, further k-points of its own for the field's response): 32 s on 16 vCPUs (AMD EPYC).", "pydefect, finite-size charge corrections, 18 runs: 2 to 3 s each on 4 vCPUs, summing to 37 s.", "Its runs, timed or not, include those on the perfect crystal, and any on an element, but not those behind its hull of competing phases."]}}